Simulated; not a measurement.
{"formula": "CuMgF6", "space_group": "P312", "property": "effective masses", "method": {"name": "r²SCAN without spin–orbit coupling or phonons, as the bare bands' conductivity masses, averaged over each edge's carriers at 300 K", "program": "The DFT code and BoltzTraP2 26.3.1"}, "notes": ["A carrier's mass is the harmonic mean over directions.", "The distance to the next band is the least at one k-point, among the states within 0.1 eV of the edge.", "The masses are averaged over magnetic domains.", "A density-of-states mass is that of one band with both spins which would hold as many carriers.", "The moments are held in their order, which a real crystal may have lost at 300 K. Another order, even of nearly the same energy, can halve or double a heavy mass.", "Coordinates of k are in the reciprocal axes of the conventional cell.", "The remaining notes are on the crystal's structure and ground state.", "r²SCAN can choose the wrong magnetic order, or give one to a crystal that really has none."], "caution": "Some of these results are doubtful; see the notes after them.", "values": {"electron_mass_mₑ": 7.2, "electron_masses_by_direction_mₑ": {"in the ab plane": 8.7, "along c": 5.3}, "electron_density_of_states_mass_mₑ": 8.8, "effective_density_of_conduction_states_at_300_K_per_cm3": 6.5e+20, "conduction_bottom_at": "near k = (0.5, −0.25, 0.43)", "distance_to_the_next_conduction_band_of_its_spin_eV": "over 5", "distance_to_the_conduction_bottom_of_the_other_spin_eV": 0.6, "hole_mass_mₑ": 3.9, "hole_masses_by_direction_mₑ": {"in the ab plane": 4.2, "along c": 3.4}, "hole_density_of_states_mass_mₑ": 5.4, "effective_density_of_valence_states_at_300_K_per_cm3": 3.2e+20, "valence_top_at": "A", "distance_to_the_next_valence_band_of_its_spin_eV": 0.35, "distance_to_the_valence_top_of_the_other_spin_eV": 0.27}, "structure": {"cell": {"a": 4.725, "c": 4.505}, "sites": [["Cu", "1a", 0, 0, 0], ["Mg", "1d", "1/3", "2/3", 0.5], ["F", "6l", 0.0008, 0.3137, 0.2362]], "relaxed_in": "r²SCAN", "starting_structure": "a calculated one from the Alexandria database"}, "ground_state": {"method": "r²SCAN", "program": "dft", "energy_above_hull_meV_per_atom": 103, "magnetic_order": "ferromagnetic"}, "notes_on_the_results": {"notes": ["Electrons, whose edge lies at a point near k = (0.5, −0.25, 0.43): 8.70 mₑ in the ab plane and 5.31 along c, with a harmonic mean of 7.17. Their density-of-states mass, that of one band with both spins which would hold as many carriers as all their valleys do, is 8.75 mₑ. At the edge's own wavevector, the next band of its spin lies 12.23 eV higher. Among the states within 0.1 eV of the edge, that vertical distance falls to about 8.35 eV. The other spin's edge lies about 0.60 eV higher.", "The gap of these bands, 0.20 eV, is well under HSE06's, 1.71, but HSE06 can overstate the gaps of such compounds, so either may be the nearer.", "The real crystal may be a metal, without these band edges.", "The remaining notes are on the crystal's structure and ground state.", "A distortion to a lower symmetry strains the crystal by up to 2.1% and shifts atoms by up to 0.06 Å, which is averaged out in the structure that is given.", "Without a U, the gap in r²SCAN of a compound with moments on an open d shell can be several times too narrow."], "on_the_method": {"known_error": "We have no test on magnets or on bands as narrow as its electrons' and holes', whose masses depend strongly on the functional, and whose real carriers often hop as small polarons."}}, "run_times": {"this_property": ["r²SCAN single point with band energies, 6 runs (8 atoms, 448 k-points, spin-polarised): from 12 s (bands at 29 k-points) to 20 s (bands at 320 k-points) on 16 vCPUs (AMD EPYC), summing to 95 s.", "BoltzTraP2, band interpolation and Boltzmann transport (8 atoms, 5 bands, 452 irreducible k-points): 12 s on 4 vCPUs (AMD EPYC).", "Together these used 26 vCPU-minutes."]}}